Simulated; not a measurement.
{"formula": "CuPd2S4", "space_group": "Fd-3m", "property": "electric field gradients and quadrupole couplings", "method": {"name": "r²SCAN", "program": "dft", "known_error": "In our tests on 74 crystals, 83 quadrupole couplings of various elements lay typically 10% from the measured ones, and within 25% four times in five, though small ones can be far off."}, "notes": ["The gradients are for atoms at rest. Vzz is the tensor's principal value of largest size. A coupling is the size of eQVzz/h, for the isotope's tabulated quadrupole moment Q (Stone, IAEA, INDC(NDS)-0833, 2021)."], "caution": "Some of these results are doubtful; see the notes after them.", "structure": {"origin_choice": 2, "cell": {"a": 9.942}, "sites": [["Cu", "8a", 0.125, 0.125, 0.125], ["Pd", "16d", 0.5, 0.5, 0.5], ["S", "32e", 0.2571, 0.2571, 0.2571]], "relaxed_in": "r²SCAN", "starting_structure": "a calculated one from the Open Quantum Materials Database"}, "values": {"sites": {"Cu": {"Vzz_1e21_V_per_m2": 0.0}, "Pd": {"Vzz_1e21_V_per_m2": null}, "S": {"Vzz_1e21_V_per_m2": -0.12, "asymmetry": 0.0, "Vzz_axis": "along ⟨111⟩ (towards a neighbouring Cu)", "isotope": "33S", "quadrupole_coupling_size_MHz": 0.2, "highest_NQR_line_MHz": 0.1}}}, "ground_state": {"method": "r²SCAN", "program": "dft", "energy_above_hull_meV_per_atom": 44, "magnetic_order": "none"}, "notes_on_the_results": {"notes": ["In 10²¹ V/m², Vzz comes out as −2.54 (asymmetry 0.00) at Pd. That isn't given as a value, since it's what is left of large parts that cancel, on which our codes have disagreed.", "At S, a coarser mesh of k-points changes the gradient by 27%.", "Among the atoms of S, Vzz lies along 4 different directions.", "By Löwdin's projections, S's p orbital along the axis of Vzz holds 1.55 electrons, and the two across it 1.50 each on average. These counts move charge from anions to cations, so they compare only between sites with like neighbours, and to about 0.03 electron. In our tests an imbalance of under 0.2 electron followed the gradient poorly.", "The remaining notes are on the crystal's structure and ground state.", "Another structure of this formula, one built by analogy with a form of CuPt₂S₄, in space group Cmmm, lies 10 meV per atom below the crystal."]}, "run_times": {"this_property": ["r²SCAN single point with electric field gradients, 2 runs (14 atoms): 19 s (7×7×7 k-mesh) and 27 s (9×9×9 k-mesh) on 4 vCPUs (Intel Xeon).", "r²SCAN single point (14 atoms, 7×7×7 k-mesh): 25 s on 4 vCPUs (Intel Xeon).", "Together these used 4.7 vCPU-minutes."]}}